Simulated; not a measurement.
{"formula": "CuSeF", "space_group": "C2/m", "property": "a calculation that gave no result", "of": {"calculation": "the phonons' Boltzmann equation", "settings": {"functional": "r2SCAN", "temperature": 300, "grain": 100}}, "method": {"name": "the phonons' Boltzmann equation, for the crystal as relaxed in r²SCAN+rVV10", "program": "dft"}, "notes": ["The remaining notes are on the crystal's structure and ground state.", "Without a U, r²SCAN+rVV10 can turn an insulating oxide or halide with moments into a metal."], "caution": "The crystal's structure or ground state is in some doubt; see the notes after the results.", "structure": {"cell": {"a": 10.19, "b": 3.186, "c": 6.666, "beta": 118.82}, "sites": [["Cu", "4i", 0.0908, 0, 0.3851], ["Se", "4i", 0.436, 0, 0.1057], ["F", "4i", 0.3118, 0, 0.4012]], "relaxed_in": "r²SCAN+rVV10", "starting_structure": "a calculated one from the Alexandria database"}, "ground_state": {"method": "r²SCAN+rVV10", "program": "dft", "energy_above_hull_meV_per_atom": 84, "magnetic_order": "antiferromagnetic"}, "notes_on_the_results": {"notes": ["The conductivity isn't settled, since in 2 of the first 2 pairs of displaced supercells the electrons settled with other magnetic moments than the crystal's at rest. The supercells have other k-points and another smearing than the ground state, which can change a metal's moments too.", "The remaining notes are on the crystal's structure and ground state.", "DFT often gives a metal weak moments that the real one lacks, so this one's may not be real."]}, "run_times": {"this_calculation": ["Drawing of randomly displaced supercells: 2 s on 4 vCPUs (AMD EPYC).", "r²SCAN+rVV10 single point, 4 runs (spin-polarised): from 4.2 min (36 atoms, 36 k-points) to 8.2 min (60 atoms, 3×3×3 k-mesh) on 16 vCPUs (Intel Xeon), summing to 23 min.", "Together these used 6.2 vCPU-hours."]}}